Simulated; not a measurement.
{"title": "A matched pair for the selective deposition of HfO₂: HfI₄, with AcOH as the inhibitor, on W(110) and on SiO₂", "precursor": "HfI₄ [hafnium tetraiodide]", "inhibitor": "AcOH [acetic acid]", "co-reactant": "H₂O [water]", "series": ["Selective deposition: each precursor, after AcOH [acetic acid], on two surfaces. The first is bare W(110), and the second is amorphous SiO₂ with 4.1 OH per nm²", "Selective deposition: HfI₄ [hafnium tetraiodide], after each inhibitor, on two surfaces. The first is bare W(110), and the second is amorphous SiO₂ with 4.1 OH per nm²"], "method": "Plane-wave PAW DFT, on periodic slabs. Learned potentials quenched any glass and proposed the poses and paths, and r²SCAN+rVV10 refined the lowest, so it gives the structures, bond lengths and charges. The other functionals' energies are single points on those structures, with hybrids only where the slab has a gap. A lower pose or path may exist, and only a few sorts of first reaction were searched. On a layer those were up to three sorts at what is left of the surface, and one attack on the inhibitor.", "known_errors": "Such calculations failed our test of whether they predict a measured selectivity. A kinetic rule, which we fixed beforehand, turned their energies into a call of growth on one surface, on the other, or with no selectivity. It was right for 22 of 50 published cases (44%), where always saying “no selectivity” is right for 25. Of the 25 selective cases it got 6 and had 3 backwards, and it called 9 of the other 25 selective. Where all the functionals agreed it was right for 19 of 38. On 24 further cases it got 11, as does that same guess. This tests the slabs, the energies and that rule together, and says nothing of any one energy's accuracy. The simpler comparisons of rates that are given here weren't tested themselves, and neither they nor the methods' agreement should be read as a forecast of whether or where a film grows. Each surface is one small, ideal patch, which is taken to stay as it is. A rate is that of the most reactive site that was found, however scarce, so a face with few such sites can seem as reactive as one with many. Steps, grain boundaries, dirt, later reactions, the precursor's decomposition in the gas and the growth of nuclei are left out, so a ratio of first steps' rates isn't a film's selectivity. This method's transition states missed our check against measurements: r²SCAN+rVV10 put 18 of 19, mostly of small molecules on silicon and metals, lower against the gas than experiments do, and was off by 0.38 eV on average (76% of their mean size, or 3.7 decades in a rate at 250 °C), and rev-vdW-DF2 by 0.30 eV (59%). A second check judged r²SCAN+rVV10's mean errors by pass marks that we fixed beforehand. Its measurements are mostly of small molecules, and its desorptions mostly of weakly bound ones, near 200 K. The 55 free-energy barriers to desorption from metals were 22% off, mostly too high, which passes, but is no better than guessing one value for all (rev-vdW-DF2 was 30% off, mostly too low, and misses). Without Au and Ag r²SCAN+rVV10's error is 32%, which would miss. The 31 on bare oxides and graphite were 18% off, which passes (rev-vdW-DF2 was 29% off, and misses). The 20 prefactors of desorption were 1.5 decades off, mostly too high, which only just passes, but is no better than guessing one value for all. The 16 free-energy barriers to a first reaction on metals were 26% off, mostly too low, which misses (rev-vdW-DF2 was 26% off, mostly too low, and misses). The 14 free-energy barriers to a layer's decomposition on metals were 51% off, mostly too high, which misses, and is no better than guessing one value for all (rev-vdW-DF2 was 50% off, and misses). The worst was four times too high, in a perfect layer that left its fragments no free site, and 3 more layers gave no value. The 10 chances that a precursor reacts at a collision were 4.2 decades off, too high in 8, which misses, and is no better than guessing one value for all (rev-vdW-DF2 was 4.0 decades off, too high in 8, and misses). About half of those references are our estimates from the dose that saturates a face, whereas the calculation is for its best site. The 12 chances that H₂ or CH₄ reacts at a collision with a metal were 1.6 decades off, too high in 12, which passes (rev-vdW-DF2 was 1.0 decades off, too high in 10, and passes). The 43 full layers' densities were 27% off, which misses. On metals the outcome was right for 42 of 43 molecules that react on heating, and 18 of 27 that leave whole, which misses. Another 5 of its slowest cases hadn't ended. No rate was checked for a precursor of Mo, Ru or Hf, on a native oxide, or for any precursor on a layer. The SiO₂ slab isn't in its lowest form. The values here count from the slab as it was prepared, unless they say otherwise.", "definitions": "Energies are electronic ones, in eV, with no zero-point term. A binding energy, a top and a reaction energy count from the surface and the molecule apart, and are negative where they lie lower. A reaction's top is its highest saddle, or what stands in for one, and its products may lie higher still. Its barrier is that top above the whole molecule's bound state, as it's given. No barrier was searched between that state and the gas or a path's start, so the desorption barrier is taken as the binding's size. A reaction's values are those of the site where its path was followed, and its product may lie lower at another. A table of the fastest reaction's rates takes each method's own fastest at each temperature. But on a layer each reaction's way in from the gas was followed too, and gives the top where it's the harder step. A layer's loss counts from the intact layer, with any co-reactant apart. It's that of one of the better-held molecules, so a weaker one may go sooner, and the last ones later. A method that has no value for it is given r²SCAN+rVV10's in the fates. Those and the uptakes are a freshly dosed layer's, before any co-reactant. A star marks what is bound to the surface, and ·H a molecule or ligand that has taken up a hydrogen.", "rates": {"about": "Rates are by transition-state theory, from each named method's energies on r²SCAN+rVV10's structures, with a value for each temperature. The spread is the range of the methods' logarithms. rev-vdW-DF2 and optB88-vdW are close kin, so their agreement shows little. Gases are ideal, with their translation, rigid rotation, symmetry number and spin. Calculated vibrations are r²SCAN+rVV10's harmonic ones, of the whole molecule and of the surface's light atoms that it engages. A small imaginary one counts as real, and any under 50 cm⁻¹ is raised to that. Vibrations from the clean face are r²SCAN+rVV10's harmonic ones for the same sort of state without the inhibitor, so they leave out any entropy that crowding takes. Estimated vibrations come from a rule of ours, which turns a gas's rigid motions into soft vibrations and is fitted to calculated ones, so their prefactors are only typical ones. On 919 calculated states, most of them outside that fit, it misses the free energy's thermal part by 12% on average (about 13-fold in a rate at 280 °C), and by far more with bulky ligands, so it's shifted to match a like calculated state where there is one. Every site is taken to cover 0.2 nm², to match the calculated one, to ignore its neighbours and to trap each molecule that strikes it while it's empty. Desorption follows from that by detailed balance. “At once” marks a constant over kT/h, about 10¹³ s⁻¹, where this theory fails and no spread is given. A reaction's rate is how fast an unreacted site is converted for good, if that were its only reaction. A product can fall back until its by-product leaves, or until a further step uses it up, which is assumed to take a second. Only the time that a site spends unreacted is counted, so a rate can exceed that step's. A layer's group that leaves as a molecule counts as lost only once it's in the gas. An H atom that splits off an arriving molecule on a metal is assumed not to return. The rate includes the wait for a molecule, so it can't exceed the collisions, and methods that all reach that limit may still differ on the barrier. Tunnelling, other conformers and a weakly bound molecule's free gliding are left out, so the spread isn't the whole error. These are single steps on an ideal face, and not rates of growth.", "celsius": [150, 250, 350], "pressures_Pa": {"precursor": 10, "inhibitor": 100, "co-reactant": 100}}, "surfaces": {"W(110)": {"is": "bare W(110)", "work_function_eV": {"r²SCAN+rVV10": 4.99}}, "SiO₂": {"is": "amorphous SiO₂ with 4.1 OH per nm²", "note": "This is one patch of 1.5 nm² of one glass, whose sites differ from each other and from other patches'. It has strained small rings, and hollows about 5 Å deep.", "its_form_here": "These are the values of another form of the surface, 0.02 eV below the prepared one in r²SCAN+rVV10, to which it relaxed once a molecule was taken off.", "slab's_band_edges_from_the_vacuum_eV": {"r²SCAN+rVV10": {"highest_filled": -7.92, "lowest_empty": -1.74}, "HSE06-D3(BJ)": {"highest_filled": -8.86, "lowest_empty": -1.55}}}}, "precursor_on_the_clean_surfaces": {"W(110)": {"whole_molecule": {"held_by": "4 bonds between its Hf and the face's W and 8 bonds between its I and the face's W", "shortest_distances_Å": {"its Hf to the face's W": 2.75, "its I to the face's W": 2.88}, "its_most_stretched_bond": "Hf–I, by 20%", "bader_charge_of_the_bound_molecule_e": -0.61, "binding_energy_eV": {"r²SCAN+rVV10": -5.53, "rev-vdW-DF2": -4.93, "optB88-vdW": -4.64, "spread": "0.89 eV (16%)"}, "vibrations": "calculated", "desorption": {"log10_prefactor_per_second_at_250_C": 18.0, "log10_rate_constant_per_second": {"r²SCAN+rVV10": [-46.6, -34.3, -25.9], "rev-vdW-DF2": [-39.4, -28.4, -21.0], "optB88-vdW": [-36.0, -25.7, -18.7], "spread": [10.6, 8.6, 7.2]}}}, "fastest_reaction_by_r²SCAN+rVV10_at_250_C": {"equation": "HfI₄ → HfI₃* + I*", "doubts": ["Some of these results are doubtful; see the notes after them."], "sort": "scission of its Hf–I bond", "lengths_at_its_top_Å": {"Hf–I, parting": 4.06}, "bader_charge_of_the_gas's_atoms_at_its_end_e": -0.66, "reaction_energy_eV": {"r²SCAN+rVV10": -5.5, "rev-vdW-DF2": -4.94, "optB88-vdW": -4.68, "spread": "0.82 eV (15%)"}, "vibrations": "calculated", "log10_prefactor_per_second_at_250_C": 12.3, "notes_on_the_results": {"doubts": ["By r²SCAN+rVV10 at 250 °C its product mostly falls back, so its rate rests on the assumed further step, and would be higher if that is quicker, as when its parts move apart on the metal or one of them desorbs."]}}}, "SiO₂": {"whole_molecule": {"held_by": "2 bonds between its Hf and the face's O and 1 hydrogen bond between its I and the face's H", "shortest_distances_Å": {"its Hf to the face's O": 2.27, "its I to the face's H": 2.64}, "its_most_stretched_bond": "Hf–I, by 6%", "bader_charge_of_the_bound_molecule_e": -0.02, "binding_energy_eV": {"r²SCAN+rVV10": -1.35, "rev-vdW-DF2": -1.09, "optB88-vdW": -1.35, "HSE06-D3(BJ)": -1.64, "ωB97M-V": -1.52, "spread": "0.55 eV (41%)"}, "vibrations": "calculated", "desorption": {"log10_prefactor_per_second_at_250_C": 18.6, "log10_rate_constant_per_second": {"r²SCAN+rVV10": [3.4, 6.3, 8.3], "rev-vdW-DF2": [6.5, 8.8, 10.4], "optB88-vdW": [3.4, 6.3, 8.3], "HSE06-D3(BJ)": [0.0, 3.5, 5.9], "ωB97M-V": [1.4, 4.7, 6.9], "spread": [6.5, 5.3, 4.5]}}}, "fastest_reaction_by_r²SCAN+rVV10_at_250_C": {"equation": "O–H* + HfI₄ → O–HfI₃* + HI", "sort": "exchange of its I with the face's O–H", "lengths_at_its_top_Å": {"O–H, parting": 1.35, "H–I, forming": 1.8, "Hf–O, forming": 2.02}, "reaction_energy_with_the_by_product_in_the_gas_eV": {"r²SCAN+rVV10": -0.58, "rev-vdW-DF2": -0.41, "optB88-vdW": -0.64, "HSE06-D3(BJ)": -0.67, "ωB97M-V": -0.8, "spread": "0.39 eV (67%)"}, "the_same_with_the_product_settled_to_a_lower_form_which_the_rates_do_not_use_eV": {"r²SCAN+rVV10": -0.7, "rev-vdW-DF2": -0.58, "optB88-vdW": -0.75, "HSE06-D3(BJ)": -0.79, "ωB97M-V": -0.87, "spread": "0.29 eV (41%)"}, "desorption_barrier_of_the_by_product_eV": {"r²SCAN+rVV10": 0.32, "rev-vdW-DF2": 0.29, "optB88-vdW": 0.37, "HSE06-D3(BJ)": 0.41, "ωB97M-V": 0.3, "spread": "0.12 eV (38%)"}, "vibrations": "calculated", "log10_prefactor_per_second_at_250_C": 13.8}}}, "inhibitor_on_the_clean_surfaces": {"W(110)": {"doubts": ["Some of these results are doubtful; see the notes after them."], "whole_molecule": {"held_by": "1 bond between its C and the face's W and 3 bonds between its O and the face's W", "shortest_distances_Å": {"its C to the face's W": 2.2, "its O to the face's W": 2.11}, "its_most_stretched_bond": "C–O, by 21%", "bader_charge_of_the_bound_molecule_e": -1.06, "binding_energy_eV": {"r²SCAN+rVV10": -2.12, "rev-vdW-DF2": -1.82, "optB88-vdW": -1.83, "spread": "0.30 eV (14%)"}, "vibrations": "calculated", "desorption": {"log10_prefactor_per_second_at_250_C": 18.9, "log10_rate_constant_per_second": {"r²SCAN+rVV10": [-5.9, -1.2, 2.0], "rev-vdW-DF2": [-2.4, 1.7, 4.5], "optB88-vdW": [-2.5, 1.6, 4.4], "spread": [3.5, 2.9, 2.5]}}}, "fastest_reaction_by_r²SCAN+rVV10_at_250_C": {"equation": "AcOH → OAc* + H*, by O–H scission", "sort": "scission of its O–H bond", "lengths_at_its_top_Å": {"O–H, parting": 1.28}, "bader_charge_of_the_gas's_atoms_at_its_end_e": -1.18, "reaction_energy_eV": {"r²SCAN+rVV10": -3.07, "rev-vdW-DF2": -2.72, "optB88-vdW": -2.76, "spread": "0.35 eV (11%)"}, "vibrations": "calculated and estimated", "log10_prefactor_per_second_at_250_C": 15.1}, "other_reactions": [{"equation": "AcOH → C₂H₃O₂* + H*, by C–H scission", "doubts": ["Some of these results are doubtful; see the notes after them."], "r²SCAN+rVV10": {"reaction_energy_eV": -2.24}, "notes_on_the_results": {"doubts": ["Its reaction energy is that of a lower form of the product, to which no way was calculated."]}}], "notes_on_the_results": {"doubts": ["The bound molecule has a bond far longer than in the gas (C–O, by 21%), so it's only loosely called whole."]}}, "SiO₂": {"whole_molecule": {"held_by": "2 hydrogen bonds between its O and the face's H and 1 hydrogen bond between its H and the face's O", "shortest_distances_Å": {"its O to the face's H": 1.74, "its H to the face's O": 1.82}, "bader_charge_of_the_bound_molecule_e": 0.03, "binding_energy_eV": {"r²SCAN+rVV10": -1.1, "rev-vdW-DF2": -1.05, "optB88-vdW": -1.18, "HSE06-D3(BJ)": -1.12, "ωB97M-V": -1.06, "spread": "0.13 eV (12%)"}, "vibrations": "calculated", "desorption": {"log10_prefactor_per_second_at_250_C": 17.8, "log10_rate_constant_per_second": {"r²SCAN+rVV10": [5.9, 8.2, 9.7], "rev-vdW-DF2": [6.5, 8.7, 10.1], "optB88-vdW": [4.9, 7.4, 9.0], "HSE06-D3(BJ)": [5.7, 8.0, 9.6], "ωB97M-V": [6.4, 8.6, 10.0], "spread": [1.6, 1.3, 1.1]}}}, "fastest_reaction_by_r²SCAN+rVV10_at_250_C": {"equation": "OH* + AcOH → OAc* + H₂O", "sort": "condensation of its O–H with the face's O–H group", "lengths_at_its_top_Å": {"O–H, parting": 1.17, "Si–O, parting": 1.78, "H–O, forming": 1.22, "Si–O, forming": 1.84}, "reaction_energy_with_the_by_product_in_the_gas_eV": {"r²SCAN+rVV10": 0.02, "rev-vdW-DF2": 0.08, "optB88-vdW": -0.01, "HSE06-D3(BJ)": 0.03, "ωB97M-V": -0.02, "spread": "0.10 eV"}, "the_same_with_the_product_settled_to_a_lower_form_which_the_rates_do_not_use_eV": {"r²SCAN+rVV10": -0.14, "rev-vdW-DF2": -0.14, "optB88-vdW": -0.2, "HSE06-D3(BJ)": -0.17, "ωB97M-V": -0.16, "spread": "0.06 eV (43%)"}, "desorption_barrier_of_the_by_product_eV": {"r²SCAN+rVV10": 0.55, "rev-vdW-DF2": 0.53, "optB88-vdW": 0.59, "HSE06-D3(BJ)": 0.54, "ωB97M-V": 0.48, "spread": "0.11 eV (20%)"}, "vibrations": "calculated", "log10_prefactor_per_second_at_250_C": 12.2}, "other_reactions": [{"equation": "AcOH → OAc* + H*, by O–H scission, opening one of the face's Si–O bonds", "doubts": ["Its top is the highest structure on the lowest way through all that DFT's search calculated, and may be no true saddle.", "Some of these results are doubtful; see the notes after them."], "r²SCAN+rVV10": {"reaction_energy_eV": -0.92}, "notes_on_the_results": {"doubts": ["At 250 °C its product mostly falls back.", "Its top has no imaginary vibration among the atoms that were moved, so it's very flat, or needs more of the face to move."]}}]}}, "inhibitor_layers": {"W(110)": {"molecules_in_the_cell": 11, "molecules_per_nm2": 7.4, "height_Å": 4.7, "bonds_to_the_face": {"O–W": {"for_each_molecule": 1.9, "mean_Å": 2.08}}, "share_of_the_face_hidden_from_above": 0.98, "widest_opening_from_above_Å": 0.5, "widest_opening_with_one_missing_Å": 0.9, "energy_of_adding_the_first_eV": {"r²SCAN+rVV10": -2.27, "rev-vdW-DF2": -2.1, "optB88-vdW": -2.2, "spread": "0.17 eV (7%)"}, "loss_by_heat": {"equation": "C₂H₃O₂* → C₂H₃O* + O*", "doubts": ["An acid's layer on a metal may also decompose by C–H scission, which wasn't searched, and so may go far sooner than this.", "Some of these results are doubtful; see the notes after them."], "reaction_energy_eV": {"r²SCAN+rVV10": 2.0, "rev-vdW-DF2": 1.94, "optB88-vdW": 1.96, "spread": "0.06 eV (3%)"}, "vibrations": "calculated and estimated", "log10_rate_of_crossing_its_top_per_molecule_per_second": {"r²SCAN+rVV10": [-12.4, -7.5, -4.1], "rev-vdW-DF2": [-11.5, -6.8, -3.5], "optB88-vdW": [-12.0, -7.2, -3.9], "spread": [0.9, 0.7, 0.6]}, "notes_on_the_results": {"doubts": ["By r²SCAN+rVV10 at 250 °C its product mostly falls back, so its rate of crossing is an upper limit on its decomposing by this path.", "In C₂H₃O₂* → C₂H₃O* + O* nothing was followed to the gas. Its products lie where the path ended, which may be far above their lowest places. So the molecule may decompose nearly as fast as it crosses that top.", "The layer is crowded, in that its weakest molecule gains 1.5 eV less than a lone one in r²SCAN+rVV10. Any one molecule's loss can relieve that, so a fast loss may only thin the layer."]}}, "loss_by_H₂O": {"equation": "C₂H₃O₂* + H₂O → AcOH + OH*", "doubts": ["Some of these results are doubtful; see the notes after them."], "reaction_energy_with_the_by_product_in_the_gas_eV": {"r²SCAN+rVV10": 1.15, "optB88-vdW": 1.14}, "the_same_with_the_product_settled_to_a_lower_form_which_the_rates_do_not_use_eV": {"r²SCAN+rVV10": 0.74, "rev-vdW-DF2": 0.55, "optB88-vdW": 0.64, "spread": "0.19 eV (26%)"}, "vibrations": "calculated", "log10_rate_per_molecule_per_second": {"r²SCAN+rVV10": [-23.5, -18.8, -15.6], "rev-vdW-DF2": [-25.2, -20.2, -16.8], "optB88-vdW": [-25.2, -20.1, -16.7], "spread": [1.7, 1.4, 1.2]}, "notes_on_the_results": {"doubts": ["Its saddle is DFT's version of a proposed path's top, and wasn't joined to the reactants and the product, so a higher one may lie on the way.", "The layer is crowded, in that its weakest molecule gains 1.5 eV less than a lone one in r²SCAN+rVV10. Any one molecule's loss can relieve that, so a fast loss may only thin the layer."]}}}, "SiO₂": {"form": "a layer of C₂H₃O₂ from AcOH, held by O–Si bonds, in place of some of the face's OH (AcOH + OH* → C₂H₃O₂* + H₂O)", "molecules_in_the_cell": 5, "molecules_per_nm2": 3.4, "height_Å": 2.2, "bonds_to_the_face": {"O–Si": {"for_each_molecule": 1.0, "mean_Å": 1.65}}, "hydrogen_bonds": {"the face's O–H to its O": {"for_each_molecule": 0.2, "mean_Å": 1.73}}, "share_of_the_face_hidden_from_above": 0.6, "widest_opening_from_above_Å": 4.5, "widest_opening_with_one_missing_Å": 7.0, "face's_protons_left_in_the_cell": {"O–H": 1}, "energy_of_adding_the_first_eV": {"r²SCAN+rVV10": -0.14, "rev-vdW-DF2": -0.14, "optB88-vdW": -0.2, "HSE06-D3(BJ)": -0.17, "ωB97M-V": -0.16, "spread": "0.06 eV (43%)"}, "loss_by_heat": {"equation": "C₂H₃O₂* + H* → AcOH", "doubts": ["Some of these results are doubtful; see the notes after them."], "reaction_energy_with_the_by_product_in_the_gas_eV": {"r²SCAN+rVV10": 1.58, "rev-vdW-DF2": 1.35, "optB88-vdW": 1.54, "HSE06-D3(BJ)": 1.57, "ωB97M-V": 1.6, "spread": "0.25 eV (16%)"}, "vibrations": "calculated", "log10_rate_per_molecule_per_second": {"r²SCAN+rVV10": [0.2, 3.3, 5.2], "rev-vdW-DF2": [2.6, 4.8, 6.3], "optB88-vdW": [0.8, 3.9, 5.8], "HSE06-D3(BJ)": [0.0, 2.8], "ωB97M-V": [0.0, 3.3, 5.2]}, "notes_on_the_results": {"doubts": ["The step C₂H₃O₂* + H* → AcOH uses up a cell's 1 remaining acidic H, so by itself it can take at most 1 of its 5 molecules, and only thins the layer.", "The layer is crowded, in that its weakest molecule gains 0.3 eV less than a lone one in r²SCAN+rVV10. Any one molecule's loss can relieve that, so a fast loss may only thin the layer."]}}, "loss_by_H₂O": {"equation": "C₂H₃O₂* + H₂O → AcOH + OH*", "doubts": ["Some of these results are doubtful; see the notes after them."], "reaction_energy_with_the_by_product_in_the_gas_eV": {"r²SCAN+rVV10": 0.1, "rev-vdW-DF2": 0.1, "optB88-vdW": 0.23, "HSE06-D3(BJ)": 0.15, "ωB97M-V": 0.18, "spread": "0.13 eV (130%)"}, "vibrations": "calculated", "log10_rate_per_molecule_per_second": {"r²SCAN+rVV10": [2.2, 2.0, 1.9], "rev-vdW-DF2": [1.5, 1.4, 1.3], "optB88-vdW": [1.3, 1.3, 1.2], "HSE06-D3(BJ)": [0.7, 0.7, 0.8], "ωB97M-V": [-0.1, 0.1, 0.3], "spread": [2.3, 1.9, 1.6]}, "notes_on_the_results": {"doubts": ["One of its bonds parts where no saddle was located, so its saddle is that of another stage.", "The layer is crowded, in that its weakest molecule gains 0.3 eV less than a lone one in r²SCAN+rVV10. Any one molecule's loss can relieve that, so a fast loss may only thin the layer."]}}}}, "precursor_on_a_full_layer": {"W(110)": {"cell": "1.48 nm², with 161 atoms in the slab and its layer, 2×2 k-points and a cutoff of 540 eV", "not_searched": ["The products of an attack at the O that anchors the inhibitor, with a ligand going to the face's W didn't keep their bonds as DFT relaxed them."], "whole_molecule": {"held_by": "no bond or hydrogen bond, going by distances", "shortest_distances_Å": {"its I to an inhibitor's H": 3.29}, "height_of_its_Hf_above_the_undisturbed_layer's_highest_heavy_atom_Å": 4.2, "bader_charge_of_the_bound_molecule_e": -0.11, "binding_energy_eV": {"r²SCAN+rVV10": -0.51, "rev-vdW-DF2": -0.44, "optB88-vdW": -0.64, "spread": "0.20 eV (39%)"}, "vibrations": "estimated", "desorption": {"log10_rate_constant_per_second": {"r²SCAN+rVV10": ["at once", "at once", "at once"], "rev-vdW-DF2": ["at once", "at once", "at once"], "optB88-vdW": [11.5, 12.8, "at once"]}}}}, "SiO₂": {"note": "These take the layer as given, though r²SCAN+rVV10 doesn't show it to stay at 150 or 250 or 350 °C.", "whole_molecule": {"held_by": "bonding of its Hf to an inhibitor's O", "shortest_distances_Å": {"its Hf to an inhibitor's O": 2.18}, "height_of_its_Hf_above_the_undisturbed_layer's_highest_heavy_atom_Å": -0.1, "bader_charge_of_the_bound_molecule_e": -0.02, "binding_energy_eV": {"r²SCAN+rVV10": -1.51, "rev-vdW-DF2": -1.22, "optB88-vdW": -1.5, "HSE06-D3(BJ)": -1.72, "ωB97M-V": -1.71, "spread": "0.50 eV (33%)"}, "vibrations": "estimated", "desorption": {"log10_prefactor_per_second_at_250_C": 17.7, "log10_rate_constant_per_second": {"r²SCAN+rVV10": [0.4, 3.7, 5.9], "rev-vdW-DF2": [3.8, 6.5, 8.3], "optB88-vdW": [0.5, 3.8, 6.0], "HSE06-D3(BJ)": [-2.1, 1.7, 4.2], "ωB97M-V": [-2.0, 1.8, 4.3], "spread": [5.9, 4.8, 4.1]}}}, "fastest_reaction_by_r²SCAN+rVV10_at_250_C": {"equation": "O–H* + HfI₄ → O–HfI₃* + HI", "doubts": ["Some of these results are doubtful; see the notes after them."], "sort": "exchange of its I with the face's O–H", "lengths_at_its_top_Å": {"O–H, parting": 0.96, "H–I, forming": 3.96, "Hf–O, forming": 2.46}, "reaction_energy_with_the_by_product_in_the_gas_eV": {"r²SCAN+rVV10": -0.6, "rev-vdW-DF2": -0.35, "optB88-vdW": -0.56, "HSE06-D3(BJ)": -0.66, "ωB97M-V": -0.86, "spread": "0.51 eV (85%)"}, "desorption_barrier_of_the_by_product_eV": {"r²SCAN+rVV10": 0.45, "rev-vdW-DF2": 0.36, "optB88-vdW": 0.52, "HSE06-D3(BJ)": 0.56, "ωB97M-V": 0.53, "spread": "0.20 eV (44%)"}, "vibrations": "calculated and from the clean face and estimated", "log10_prefactor_per_second_at_250_C": 13.1, "notes_on_the_results": {"doubts": ["Its saddle wasn't followed down to the reactants and the products."]}}, "other_reactions": [{"equation": "[C₂H₃O₂]* + HfI₄ → I* + [C₂H₃O₂]HfI₃, where the inhibitor's group is in square brackets", "r²SCAN+rVV10": {"reaction_energy_with_the_by_product_in_the_gas_eV": 0.24}}]}}, "precursor_on_a_layer_with_one_molecule_missing": {"W(110)": {"cell": "1.48 nm², with 154 atoms in the slab and its layer, 2×2 k-points and a cutoff of 540 eV", "not_searched": ["The products of an attack at the O that anchors the inhibitor, with a ligand going to the face's W didn't keep their bonds as DFT relaxed them."], "whole_molecule": {"held_by": "no bond or hydrogen bond, going by distances", "shortest_distances_Å": {"its I to an inhibitor's H": 3.29}, "height_of_its_Hf_above_the_undisturbed_layer's_highest_heavy_atom_Å": 4.2, "bader_charge_of_the_bound_molecule_e": -0.19, "binding_energy_eV": {"r²SCAN+rVV10": -0.55, "rev-vdW-DF2": -0.47, "optB88-vdW": -0.66, "spread": "0.19 eV (35%)"}, "vibrations": "estimated", "desorption": {"log10_rate_constant_per_second": {"r²SCAN+rVV10": [12.6, "at once", "at once"], "rev-vdW-DF2": ["at once", "at once", "at once"], "optB88-vdW": [11.3, 12.5, "at once"]}}}, "fastest_reaction_by_r²SCAN+rVV10_at_250_C": {"equation": "HfI₄ → HfI₃* + I*", "doubts": ["Some of these results are doubtful; see the notes after them."], "sort": "scission of its Hf–I bond", "lengths_at_its_top_Å": {"Hf–I, parting": 4.11}, "reaction_energy_eV": {"r²SCAN+rVV10": 0.88, "rev-vdW-DF2": 1.14, "optB88-vdW": 0.92, "spread": "0.26 eV (30%)"}, "vibrations": "from the clean face and estimated", "log10_prefactor_per_second_at_250_C": 12.1, "notes_on_the_results": {"doubts": ["By r²SCAN+rVV10 at 250 °C its product mostly falls back, so its rate rests on the assumed further step, and would be higher if that is quicker, as when its parts move apart on the metal or one of them desorbs.", "The search moved inhibitors by up to 2.7 Å across the face, and the energies include that. No barrier to those moves was calculated, so the layer may block more than this shows."]}}}, "SiO₂": {"note": "These take the layer as given, though r²SCAN+rVV10 doesn't show it to stay at 150 or 250 or 350 °C.", "whole_molecule": {"held_by": "bonding of its Hf to an inhibitor's O", "shortest_distances_Å": {"its Hf to an inhibitor's O": 2.19}, "height_of_its_Hf_above_the_undisturbed_layer's_highest_heavy_atom_Å": 0.0, "bader_charge_of_the_bound_molecule_e": -0.02, "binding_energy_eV": {"r²SCAN+rVV10": -1.39, "rev-vdW-DF2": -1.11, "optB88-vdW": -1.37, "HSE06-D3(BJ)": -1.59, "ωB97M-V": -1.58, "spread": "0.48 eV (35%)"}, "vibrations": "estimated", "desorption": {"log10_prefactor_per_second_at_250_C": 18.2, "log10_rate_constant_per_second": {"r²SCAN+rVV10": [1.2, 4.4, 6.6], "rev-vdW-DF2": [4.5, 7.2, 8.9], "optB88-vdW": [1.4, 6.8], "HSE06-D3(BJ)": [-1.2, 2.6, 5.1], "ωB97M-V": [-1.1, 2.6, 5.1]}}}, "other_reactions": [{"equation": "[C₂H₃O₂]* + HfI₄ → I* + [C₂H₃O₂]HfI₃, where the inhibitor's group is in square brackets", "doubts": ["Some of these results are doubtful; see the notes after them."], "r²SCAN+rVV10": {"reaction_energy_with_the_by_product_in_the_gas_eV": 0.27}, "notes_on_the_results": {"doubts": ["In the learned potential its products didn't keep the equation's bonds while they lay together on the surface, so only their energy apart is given.", "Other bonds changed too, or an inhibitor was pushed up, and the energies include that."]}}]}}, "comparison": {"about": "These are calculated steps on ideal slabs, and no forecast of whether or where a film grows, even where the methods agree. A rule that we built on such steps called 22 of 50 published cases of selective deposition rightly (44%), where always saying “no selectivity” gets 25. What follows comes from the same states as the rates above. The precursor's uptake is how often an empty site gains it for at least a second. Where the bound molecule stays that long, every collision is assumed to count, less any that a calculated saddle before that state turns back. Otherwise it's the collisions times the chance of its likeliest reaction that leaves its central atom there. It has a range where a product can fall back or carry that atom off, or where the whole molecule, if it ignored its neighbours, would fill most sites but leaves within a second, as the further step that uses that state up takes a second or no time. Where r²SCAN+rVV10 has a by-product leave within that second, its calculated exit is the further step, and gives no range. By our own criterion the inhibitor stays where a lone molecule takes the layer's form within 100 s at 100 Pa, and then can't return to the gas within a second. A form that loses an H to a metal, or an acidic one to a bare metallic nitride's N or a metal's adsorbed O (whose hop to the metal is assumed), stays instead unless it's over 0.2 eV uphill in free energy, with that H adsorbed or gone as H₂ at 0.1 Pa, and always where we lack the H's energy. The layer is then taken to be complete, unless heat removes one of its molecules, or takes one over the top of a scission on a metal (other than a β hydrogen's), within a second, which may only thin it, and the precursor then has no rate. Nor has it where a form that wouldn't last crosses such a top, or loses one of two fragments other than H, sooner than it returns to the gas. Otherwise, where no form stays the surface is taken to be clean, though a few molecules may still break there, and where only another form does, whose layer wasn't calculated, the precursor has no rate. A layer is full by our own cut-off on what a further molecule gains, and a missing molecule's site is as it was before the inhibitor came. Further bonds, cross-links and reactions of a molecule's leftover ligands are left out, and only a few sorts of loss were searched. A form that has given off a by-product is assumed not to return, though on a hydroxylated oxide it might, by taking a neighbouring OH's proton.", "the_inhibitor's_fate": {"W(110)": {"note": "These leave out a possible way of decomposing, which wasn't searched.", "r²SCAN+rVV10": ["stays", "stays", "stays"], "rev-vdW-DF2": ["stays", "stays", "stays but may not fill its layer"], "optB88-vdW": ["stays", "stays", "stays"]}, "SiO₂": {"r²SCAN+rVV10": ["is thinned by heat", "is thinned by heat", "is thinned by heat"], "rev-vdW-DF2": ["is thinned by heat", "is thinned by heat", "is thinned by heat"], "optB88-vdW": ["is thinned by heat", "is thinned by heat", "is thinned by heat"], "HSE06-D3(BJ)": ["stays", "is thinned by heat", "is thinned by heat"], "ωB97M-V": ["is thinned by heat", "is thinned by heat", "is thinned by heat"]}}, "log10_of_the_precursor's_uptake_on_W(110)_over_that_on_SiO₂": {"without the inhibitor": {"r²SCAN+rVV10": [0.0, 0.0, 0.0], "rev-vdW-DF2": [0.0, 0.0, 0.2], "optB88-vdW": [0.0, 0.0, 0.0], "spread": [0.0, 0.0, 0.2]}}, "at_250_C": {"the inhibitor": "By r²SCAN+rVV10, on W(110) the inhibitor stays, and on SiO₂ it is thinned by heat. On W(110) the layer may decompose far sooner than calculated, by a scission that wasn't searched. On SiO₂ heat removes a better-held molecule of the layer in about 10^-3 s (C₂H₃O₂* + H* → AcOH, +1.6 eV), but that uses up the acidic H, and so only thins it. What that leaves can differ from the calculated gap. On SiO₂ H₂O removes a better-held molecule of the layer in very roughly 10^-2 s (C₂H₃O₂* + H₂O → AcOH + OH*, +0.1 eV). What that leaves can differ from the calculated gap.", "without the inhibitor": "By r²SCAN+rVV10, on W(110) the precursor binds by 5.5 eV and stays, and is assumed to be taken up at every collision, which is an upper limit, as any barrier on its way in is left out. On SiO₂ the precursor is taken up by reacting (O–H* + HfI₄ → O–HfI₃* + HI), at about 10^4 s⁻¹. Its calculated uptake is within tenfold on the two by all 3 methods. It's over 1 s⁻¹ on both by all 3 methods."}}}